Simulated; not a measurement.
{"formula": "Ca3P4O13", "space_group": "C2/c", "property": "effective masses", "method": {"name": "r²SCAN without spin–orbit coupling or phonons, as the bare bands' conductivity masses, averaged over each edge's carriers at 300 K", "program": "The DFT code and BoltzTraP2 26.3.1", "known_error": "We have no test on bands as narrow as its holes', whose masses depend strongly on the functional, and whose real carriers often hop as small polarons, while in our tests the electrons' masses of 12 semiconductors were 8% off HSE06's."}, "notes": ["A carrier's mass is the harmonic mean over directions.", "The distance to the next band is the least at one k-point, among the states within 0.1 eV of the edge.", "A density-of-states mass gives the effective density of states at 300 K, and can lie under the conductivity mass where a band isn't parabolic.", "Coordinates of k are in the reciprocal axes of the conventional cell.", "The remaining notes are on the crystal's structure and ground state.", "The gap in r²SCAN is typically 20 to 30% too narrow, by our tests."], "values": {"electron_mass_mₑ": 0.53, "electron_masses_by_direction_mₑ": {"along b": 0.49, "at 12° from [101]": 0.53, "at 10° from [10−1]": 0.58}, "electron_density_of_states_mass_mₑ": 0.52, "effective_density_of_conduction_states_at_300_K_per_cm3": 9.5e+18, "conduction_bottom_at": "Γ", "distance_to_the_next_conduction_band_eV": 0.98, "hole_mass_mₑ": 13, "hole_masses_by_direction_mₑ": {"at 17° from a": 9.0, "at 17° from the normal to the ab plane": 12, "along b": 25}, "hole_density_of_states_mass_mₑ": 11, "effective_density_of_valence_states_at_300_K_per_cm3": 9.3e+20, "valence_top_at": "near k = (0.11, 0.04, 0.33)", "distance_to_the_next_valence_band_eV": 0.0}, "structure": {"cell": {"a": 13.632, "b": 8.175, "c": 9.371, "beta": 108.43}, "sites": [["Ca", "4e", 0, 0.0724, 0.25], ["Ca", "8f", 0.2059, 0.2031, 0.6871], ["P", "8f", 0.0852, 0.196, 0.9802], ["P", "8f", 0.1099, 0.473, 0.3546], ["O", "4e", 0, 0.4066, 0.25], ["O", "8f", 0.0271, 0.1438, 0.5829], ["O", "8f", 0.0822, 0.3937, 0.9546], ["O", "8f", 0.1489, 0.1155, 0.8932], ["O", "8f", 0.1286, 0.178, 0.1495], ["O", "8f", 0.1585, 0.3266, 0.4448], ["O", "8f", 0.1703, 0.4604, 0.7597]], "relaxed_in": "r²SCAN", "starting_structure": "a calculated one from the Open Quantum Materials Database"}, "ground_state": {"method": "r²SCAN", "program": "dft", "energy_above_hull_meV_per_atom": 26, "magnetic_order": "none"}, "run_times": {"this_property": ["r²SCAN single point with band energies, 6 runs (40 atoms, 24 k-points): from 8 s (bands at 1 k-point) to 61 s (bands at 320 k-points) on 16 vCPUs (AMD EPYC), summing to 3.5 min.", "BoltzTraP2, band interpolation and Boltzmann transport (40 atoms, 6 bands, 206 irreducible k-points): 4 s on 4 vCPUs (Intel Xeon).", "Together these used 56 vCPU-minutes."]}}